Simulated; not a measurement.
{"kind": "a ferroelectric domain wall's energy and its barrier to moving", "material": "PbTiO₃", "phase": "the tetragonal perovskite (P4mm), whose non-polar parent is cubic", "condition": "a bulk crystal with a and b held at SrTiO₃'s measured lattice constant (doi:10.1007/s002690000103) and c relaxed, as in an epitaxial film", "wall": "180° wall on (110)", "method": "Plane-wave PAW DFT at 0 K, with no applied field and no zero-point energy, in our DFT code, whose builds are named with the runs below. The main method is r²SCAN+rVV10, on whose forces the structures were relaxed. The periodic cell has 55 sites and two walls, and is 30 Å long. Its first two vectors are the single domain's, and its third was free, under that domain's own stress, so that the energies are enthalpies. The two domains were joined at a plane and relaxed, from 2 starts. The learned potential PET-MAD then relaxed 15 shaken or shifted copies of one wall, and found no other low form that passed our tests. The step is a climbing elastic band of 5 images, on which one wall moves by 2.76 Å to its next like place, everywhere at once. PET-MAD relaxed 4 starting paths, and DFT 1 of them, with steps that the potential proposed. All that was done again in r²SCAN and PBEsol, each from its own relaxed crystal. The values in LDA and HSE06 are single points on the main method's structures, which tend to agree better than separate relaxations would. In one test such points' barriers in the LDA and HSE06 changed by 15 mJ/m² with the cell's length, or about a fifth of a typical 180° wall's. Our DFT code's energies are on a 6×4×1 k-mesh through Γ, where the relaxations had it shifted, at a cutoff of 540 eV (510 in HSE06). Its search for lower electronic states was on for each of those points, which were closed shells, without spin. A real wall moves far more easily, by small nuclei and with the help of heat.", "numerical_checks": "In a few early wurtzites and PbTiO₃, VASP's wall energies and barriers on the same structures lay within 3% of these. In 19 walls a search three times as wide changed no energy by over 0.1%, and lowered no barrier by over 3.4 mJ/m² (7%). In short cells of 17 wurtzites and PbTiO₃ the RPA's wall energies lay 3 to 14% over r²SCAN's, and its barriers within 9%. In AgI, CuI and CuBr its energies were 25 to 290% higher, and its barriers up to 41%. In nine fluorites its energies lay within 3%, but for the Pbca wall's, which were about 10 mJ/m² (35 to 71%) lower, and its barriers were up to 54% higher. In longer cells GaN's values moved by under 1%, and the energy and barrier of PbTiO₃'s 90° wall by 1.5 and 11%.", "series": ["Domain walls in PbTiO₃, a bulk crystal with a and b held at SrTiO₃'s measured lattice constant (doi:10.1007/s002690000103) and c relaxed, as in an epitaxial film, changing the wall"], "lab_check": "No measured barrier or binding energy was found, nor any directly measured wall energy, so those are unchecked. The check on walls' widths was missed. In the main method PbTiO₃'s 90° wall has a width 2ξ of 3.5 Å, against 10 to 15 Å imaged at room temperature (65 to 77% less), and its energy of 70 mJ/m² is 40% above an estimate from those images (both as quoted in arXiv:cond-mat/0109257). Its 180° wall on SrTiO₃'s lattice goes from −90% to +90% in 1.4 cells, against 2 to 3 (arXiv:2209.01912). BaTiO₃'s 90° wall couldn't be compared, since its unstrained tetragonal phase is unstable at 0 K. PbTiO₃'s c/a is 1.086 in the main method and 1.167 in plain r²SCAN, against 1.064 at room temperature (2 and 10% more; doi:10.1107/S2052520616005114). Fe paired with an oxygen vacancy pins walls more than Nb does, as the hardening of PZT suggests (PMC5458888).", "wall_energy_mJ_per_m2": {"r²SCAN+rVV10": 163.5, "r²SCAN": 211.6, "PBEsol": 147.1, "LDA": 166.9, "HSE06": 180.5}, "barrier_to_one_step_mJ_per_m2": {"r²SCAN+rVV10": 60.6, "r²SCAN": 161.4, "PBEsol": 55.4, "LDA": 68.5, "HSE06": 78.7}, "agreement": "The methods agree on the sign of the wall's energy, and span 30% of the largest value. The methods agree on the sign of the barrier, and span 66% of the largest value.", "frame": "The wall lies in the xy plane, with the domain A above it and B below, and a step moves it upwards, so that B grows. From the non-polar parent, A's cations are shifted against its anions towards +x, and B's towards −x, and at a 90° wall both towards +z as well. A row is a line of atoms along x.", "in_r²SCAN+rVV10": {"single_domain": {"lattice_Å": {"a": 3.905, "c": 4.133}, "tensile_stress_GPa": {"a": 1.4, "c": 0.0}, "change_of_polarisation_as_the_wall_passes_by_Berry_phases_µC_per_cm2": 180.6}, "expansion_across_the_wall_pm": 0, "offset_of_A's_Ti_lattice_from_B's_along_x_and_y_pm": [35, 0], "width_2ξ_of_a_tanh_profile_Å": 2.9, "largest_polar_shift_along_y_in_the_wall_Å": 0.1, "rows_across_the_wall": {"columns": "element, height above the wall (Å), shift along x (Å) from the middle of its 12 or 6 oxygens", "rows": ["Pb -6.9 -0.483", "Ti -6.9 -0.315", "Pb -4.2 -0.476", "Ti -4.2 -0.306", "Pb -1.4 -0.325", "Ti -1.4 -0.250", "Pb 1.4 0.325", "Ti 1.4 0.250", "Pb 4.1 0.475", "Ti 4.1 0.306", "Pb 6.9 0.480", "Ti 6.9 0.315"]}, "bonds_and_charges": {"about": "An ion's neighbours are the counter-ions within 1.27 times the mean of its three shortest bonds.", "in_a_domain": {"Pb": {"ions_by_number_of_neighbours": {"8": 1}, "shortest_mean_longest_bond_Å": [2.511, 2.656, 2.801], "least_and_most_Bader_charge": [1.43, 1.43]}, "Ti": {"ions_by_number_of_neighbours": {"6": 1}, "shortest_mean_longest_bond_Å": [1.769, 2.008, 2.364], "least_and_most_Bader_charge": [2.3, 2.3]}, "O": {"least_and_most_Bader_charge": [-1.27, -1.2]}}, "within_2.9_Å_of_the_wall": {"O": {"least_and_most_Bader_charge": [-1.27, -1.21]}, "Pb": {"ions_by_number_of_neighbours": {"12": 2}, "shortest_mean_longest_bond_Å": [2.499, 2.83, 3.159], "least_and_most_Bader_charge": [1.44, 1.44]}, "Ti": {"ions_by_number_of_neighbours": {"6": 2}, "shortest_mean_longest_bond_Å": [1.801, 2.004, 2.334], "least_and_most_Bader_charge": [2.31, 2.31]}}, "the_same_at_the_top_of_the_step": {"Pb": {"ions_by_number_of_neighbours": {"12": 3}, "shortest_mean_longest_bond_Å": [2.434, 2.831, 3.21], "least_and_most_Bader_charge": [1.43, 1.43]}, "Ti": {"ions_by_number_of_neighbours": {"6": 3}, "shortest_mean_longest_bond_Å": [1.797, 2.002, 2.339], "least_and_most_Bader_charge": [2.31, 2.33]}, "O": {"least_and_most_Bader_charge": [-1.28, -1.21]}}}, "step": {"wall's_area_in_the_cell_Å2": 22.8, "images'_energies_meV": [0, 4, 19, 52, 86, 20, 0], "share_of_the_step's_dipole_by_formal_charges": [0.0, 0.06, 0.18, 0.33, 0.5, 0.82, 1.0], "furthest_move": "Pb, by 0.52 Å", "field_that_would_tilt_every_image_below_the_start_to_first_order_MV_per_cm": 2.4}}, "in_r²SCAN": {"lattice_Å": {"a": 3.905, "c": 4.269}, "tensile_stress_GPa": {"a": 2.1, "c": 0.0}, "change_of_polarisation_as_the_wall_passes_by_Berry_phases_µC_per_cm2": 207.1, "width_2ξ_Å": 2.5}, "in_PBEsol": {"lattice_Å": {"a": 3.905, "c": 4.125}, "tensile_stress_GPa": {"a": 1.6, "c": 0.0}, "change_of_polarisation_as_the_wall_passes_by_Berry_phases_µC_per_cm2": 179.2, "width_2ξ_Å": 2.9}, "band_edges": {"about": "On the k-mesh, with the potentials lined up in the middles of the domains.", "r²SCAN+rVV10": {"gap_of_a_single_domain_eV": 2.028, "gap_of_the_cell_with_walls_eV": 2.057, "shifts_of_its_valence_and_conduction_edges_eV": [-0.04, -0.01]}, "HSE06": {"gap_of_a_single_domain_eV": 2.905, "gap_of_the_cell_with_walls_eV": 2.922, "shifts_of_its_valence_and_conduction_edges_eV": [-0.04, -0.02]}}, "structure_in_r²SCAN+rVV10": {"about": "The atoms within 5.5 Å of the plane where the domains were joined, in Å.", "cell": [[4.133, 0.0, 0.0], [0.0, 5.523, 0.0], [0.0, 2.761, 30.383]], "atoms": ["Pb -0.364 2.670 -4.136", "Ti 1.873 -0.097 -4.138", "O 0.096 -0.107 -4.116", "O 2.180 4.034 -2.756", "O 2.190 1.265 -2.769", "Pb -0.284 -0.030 -1.423", "Ti 1.872 2.684 -1.366", "O 0.072 2.621 -1.396", "O 2.056 1.225 -0.028", "O 2.027 3.986 0.034", "Pb 0.233 2.731 1.428", "Ti 2.211 5.446 1.370", "O -0.122 5.382 1.402", "O 1.892 4.028 2.776", "O 1.902 1.273 2.760", "Pb 0.313 5.431 4.138", "Ti 2.209 2.665 4.143", "O -0.146 2.654 4.119"]}, "run_times": ["r²SCAN+rVV10 relaxation of the unit cell in our DFT code, with starts or steps proposed by the learned potential PET-MAD, and its Berry phases, 2 runs (5 atoms): 31 to 37 s each on 8 vCPUs (AMD EPYC).", "r²SCAN+rVV10 relaxations and elastic bands of a clean wall in our DFT code, with starts or steps proposed by the learned potential PET-MAD (55 atoms): 868 s on 8 vCPUs (AMD EPYC).", "r²SCAN+rVV10 single points in our DFT code, with a search for lower electronic states (55 atoms): 294 s on 8 vCPUs (AMD EPYC).", "LDA single points in our DFT code, with a search for lower electronic states (55 atoms): 69 s on 8 vCPUs (AMD EPYC).", "HSE06 single points in our DFT code, with a search for lower electronic states (55 atoms): 45 s on one H100.", "r²SCAN relaxation of the unit cell in our DFT code, with starts or steps proposed by the learned potential PET-MAD, and its Berry phases, 2 runs (5 atoms): 32 to 49 s each on 8 vCPUs (AMD EPYC).", "r²SCAN relaxations and elastic bands of a clean wall in our DFT code, with starts or steps proposed by the learned potential PET-MAD (55 atoms): 1,505 s on 8 vCPUs (AMD EPYC).", "r²SCAN single points in our DFT code, with a search for lower electronic states (55 atoms): 279 s on 8 vCPUs (AMD EPYC).", "PBEsol relaxation of the unit cell in our DFT code, with starts or steps proposed by the learned potential PET-MAD, and its Berry phases, 2 runs (5 atoms): 29 to 38 s each on 8 vCPUs (AMD EPYC).", "PBEsol relaxations and elastic bands of a clean wall in our DFT code, with starts or steps proposed by the learned potential PET-MAD (55 atoms): 691 s on 8 vCPUs (AMD EPYC).", "PBEsol single points in our DFT code, with a search for lower electronic states (55 atoms): 73 s on 8 vCPUs (AMD EPYC)."]}